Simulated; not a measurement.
{"formula": "Se2F", "space_group": "P1", "property": "refractive index and optical absorption", "method": {"name": "r²SCAN+rVV10 by independent particles, moved to HSE06's gap, without excitons, local fields, phonons or spin–orbit coupling", "program": "dft", "known_error": "In our tests on 54 crystals with direct gaps over 1.2 eV, it missed the refractive index measured below the gap by 3% on average, while Abbe numbers were about a quarter too high, and absorption near the edge was often only half the measured."}, "notes": ["Local fields would lower the index and the absorption most for light polarised perpendicular to its chains.", "The onsets share the error of HSE06's gap. In our tests on 150 semiconductors to which it gave 1 to 4 eV, HSE06 missed the measured gap by 0.3 eV on average, and was up to about 1 eV too narrow in ionic ones.", "Coordinates of k are in the reciprocal axes of the conventional cell.", "The remaining notes are on the crystal's structure and ground state.", "The gap in r²SCAN+rVV10 is typically 20 to 30% too narrow, by our tests."], "caution": "The crystal's structure or ground state is in some doubt; see the notes after the results.", "values": {"refractive_index_at_long_wavelengths": 2.66, "electronic_permittivity": 7.26, "refractive_index_at_589_nm": 3.31, "refractive_index_at_589_nm_by_polarisation": {"at 30° from b": 2.38, "nearly perpendicular to the bc plane": 2.88, "at 53° from c": 4.67}, "birefringence_at_long_wavelengths": 0.971, "birefringence_at_589_nm": 2.296, "abbe_number": null, "onset_of_direct_absorption_at_1_per_μm_eV": 1.88, "onset_above_band_gap_eV": 0.03, "onset_of_direct_absorption_at_10_per_μm_eV": 2.2, "direct_absorption_at_589_nm_per_μm": 7.9, "efficiency_of_an_ideal_solar_cell_0.5_μm_thick_by_direct_absorption_percent": 24.6}, "structure": {"cell": {"a": 4.724, "b": 5.588, "c": 6.202, "alpha": 113.95, "beta": 93.83, "gamma": 113.12}, "sites": [["Se", "1a", 0, 0, 0], ["Se", "1a", 0.1832, 0.7511, 0.6529], ["Se", "1a", 0.4754, 0.425, 0.17], ["Se", "1a", 0.7192, 0.2898, 0.4247], ["F", "1a", 0.2853, 0.5592, 0.8175], ["F", "1a", 1.0333, 0.8986, 0.4697]], "relaxed_in": "r²SCAN+rVV10", "starting_structure": "a calculated one from the Alexandria database"}, "ground_state": {"method": "r²SCAN+rVV10", "program": "dft", "energy_above_hull_meV_per_atom": 96, "magnetic_order": "none"}, "notes_on_the_results": {"notes": ["Every transition is moved up by 0.59 eV, which makes the least direct gap 1.88 eV, as in HSE06. The band gap in HSE06 is 1.85 eV, and without phonons nothing is absorbed between the two.", "The transition across r²SCAN+rVV10's least direct gap, at the zone-boundary point k = (0, 0.5, −0.5), is allowed: its Kane energy 2|p|²/m is 2.70 eV, as a mean over polarisations.", "Some polarisation reaches 1 per μm at 1.88 eV, and at 2.53 eV all of them do, a spread of 0.65 eV. The first polarisation lies at 46° from c and the last at 28° from b, 84° apart.", "Up to 9 eV, the mean ε₂, smoothed, has 5 peaks, of which the lowest in energy and the most prominent are 7.4 at 2.4 eV, 7.9 at 3.6 eV, 6.4 at 6.0 eV and 4.9 at 8.4 eV.", "Light of 589 nm lies above the direct gap, so the index there is the real part of a complex one, which we haven't tested and which can change fast with the wavelength. The mean index doesn't rise from 656 nm to 486, where it is 3.31 and 3.02, so it has no Abbe number.", "The mean indices, the absorption, its onsets and the efficiency are from n and k averaged over the three principal polarisations, whose permittivities are the eigenvalues of the complex tensor. The electronic permittivity is the mean of those eigenvalues in the static limit, and so needn't be the mean index squared. At 589 nm the three polarisations have indices of 2.38, 2.88 and 4.67, and coefficients 4πk/λ of 0.24, 0.62 and 23 per μm. The onsets that are given for single polarisations are for linear ones, which needn't be these. Where the polarisations differ much, a real film or powder can be far from their mean, depending on its grains' size and orientation.", "Sunlight (AM1.5G) offers 18.4 mA/cm² above the band gap of 1.85 eV, of which a film 500 nm thick on a mirror, with no reflection at its front, absorbs 17.3. With only the radiative loss of a perfect absorber with that gap, a film's efficiency would be 24.6%.", "The remaining notes are on the crystal's structure and ground state.", "The crystal's relaxation moved far from the starting structure."]}, "run_times": {"this_property": ["HSE06 single point with band energies (6 atoms, 150 k-points, bands at 9 k-points): 47 s on 16 vCPUs (AMD EPYC).", "r²SCAN+rVV10 single point with independent-particle optics, 2 runs (6 atoms, 144 k-points): 37 s (1 k-point for the optics, 10 empty bands) and 9.0 min (26 empty bands) on 4 vCPUs (AMD EPYC).", "Together these used 51 vCPU-minutes."]}}